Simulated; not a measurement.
{"formula": "TiAuZn2", "space_group": "F-43m", "property": "plasma frequency and Fermi velocity", "method": {"name": "r²SCAN", "program": "The DFT code and BoltzTraP2 26.3.1", "known_error": "In our tests on 28 metals, its plasma frequencies missed the measured ones by 13% in the median and were mostly too high, most of all in the magnets Fe and FeSn, at 1.7 and 2.6 times the measured."}, "notes": ["BoltzTraP2 interpolated the bands from 120 irreducible k-points. The sums over the Fermi surface are at 300 K, without spin–orbit coupling. The plasma frequency is Drude's, unscreened. All electrons are taken to have one mean free path λ, which isn't calculated. Correlations that make electrons heavier are left out."], "values": {"plasma_frequency_eV": 4.35, "rms_fermi_velocity_1e5_m_per_s": 4.95, "resistivity_times_mean_free_path_1e-16_ohm_m2": 13.2}, "structure": {"cell": {"a": 6.261}, "sites": [["Ti", "4a", 0, 0, 0], ["Au", "4c", 0.25, 0.25, 0.25], ["Zn", "4b", 0.5, 0.5, 0.5], ["Zn", "4d", 0.75, 0.75, 0.75]], "relaxed_in": "r²SCAN", "starting_structure": "a calculated one from the Open Quantum Materials Database"}, "ground_state": {"method": "r²SCAN", "program": "dft", "energy_above_hull_meV_per_atom": 46, "magnetic_order": "none"}, "notes_on_the_results": {"notes": ["On their own k-mesh, these sums have 0.45 states per eV and atom at the Fermi level."]}, "run_times": {"this_property": ["r²SCAN single point with band energies, 3 runs (4 atoms, 9×9×9 k-mesh): from 7 s (bands at 56 k-points) to 14 s (bands at 320 k-points) on 4 vCPUs (AMD EPYC), summing to 30 s.", "BoltzTraP2, band interpolation and Boltzmann transport, 2 runs (4 atoms, 2 bands): 5 s (120 irreducible k-points) and 6 s (56 irreducible k-points) on 4 vCPUs (AMD EPYC).", "Together these used 2.7 vCPU-minutes."]}}